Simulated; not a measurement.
{"formula": "YbHfIr2", "space_group": "P4/mmm", "property": "plasma frequency and Fermi velocity", "method": {"name": "r²SCAN", "program": "The DFT code and BoltzTraP2 26.3.1", "known_error": "In our tests on 28 metals, its plasma frequencies missed the measured ones by 13% in the median and were mostly too high, most of all in the magnets Fe and FeSn, at 1.7 and 2.6 times the measured."}, "notes": ["BoltzTraP2 interpolated the bands from 4389 irreducible k-points. The sums over the Fermi surface are at 300 K, without spin–orbit coupling. The plasma frequency is Drude's, unscreened. All electrons are taken to have one mean free path λ, which isn't calculated. Correlations that make electrons heavier are left out.", "These are the figures of the magnetic order that is given, and can change much with that order.", "The remaining notes are on the crystal's structure and ground state.", "r²SCAN binds trivalent Yb too weakly, by about 0.6 eV for each Yb atom beyond its usual error, and divalent YbCl₂ by 0.4, in our tests against measurement. It also puts Yb's filled 4f levels too high, which narrows the gap of a compound of divalent Yb or closes it.", "r²SCAN can give a metal moments that are too large, or that the real one lacks, and can choose the wrong order."], "caution": "The crystal's structure or ground state is in some doubt; see the notes after the results.", "values": {"plasma_frequency_eV": 4.07, "rms_fermi_velocity_1e5_m_per_s": 3.05, "resistivity_times_mean_free_path_1e-16_ohm_m2": 16.1, "lowest_plasma_frequency_eV": 3.58, "highest_plasma_frequency_eV": 4.91, "resistivity_times_mean_free_path_along_best_axis_1e-16_ohm_m2": 11.5, "resistivity_times_mean_free_path_along_worst_axis_1e-16_ohm_m2": 20.2, "spin_polarisation_of_current_percent": 44}, "structure": {"cell": {"a": 3.21, "c": 7.113}, "sites": [["Yb", "1a", 0, 0, 0], ["Hf", "1b", 0, 0, 0.5], ["Ir", "2h", 0.5, 0.5, 0.2774]], "relaxed_in": "r²SCAN", "starting_structure": "a guess, made by putting other elements into another crystal's structure, and relaxing or resizing it with learned potentials"}, "ground_state": {"method": "r²SCAN", "program": "dft", "energy_above_hull_meV_per_atom": 0, "magnetic_order": "ferromagnetic", "kind_of_order_is_decided_in_this_method": false}, "notes_on_the_results": {"notes": ["The plasma frequency is 3.58 eV in the ab plane and 4.91 along c, with a root mean square of 4.07.", "The resistivity times λ is 20.2 × 10⁻¹⁶ Ω m² in the ab plane and 11.5 along c, with a harmonic mean of 16.1.", "The mean plasma frequency is 3.45 eV for the majority spin and 2.16 eV for the minority spin, which add in squares. In these sums the two spins have 0.14 and 1.10 states per eV and atom, with root-mean-square velocities of 7.60 and 1.72 × 10⁵ m/s. With one relaxation time, the current's spin polarisation is 44%, in favour of the majority spin.", "The remaining notes are on the crystal's structure and ground state.", "The magnetic order is undecided, since the lowest states are too close to rank with confidence.", "Spin–orbit coupling takes the ground state's density of states at the Fermi level from 1.09 to 1.39 per eV per atom. So large a change may come from a sharp peak, and is then unreliable."]}, "run_times": {"this_property": ["r²SCAN single point with band energies, 14 runs (4 atoms, 2,880 k-points, spin-polarised): from 9 s (bands at 320 k-points) to 61 s (bands at 808 k-points) on 16 vCPUs, summing to 5.7 min.", "BoltzTraP2, band interpolation and Boltzmann transport, 4 runs (4 atoms): from 28 s (16 bands, 252 irreducible k-points) to 56 s (16 bands, 1,617 irreducible k-points) on 4 vCPUs (AMD EPYC), summing to 2.5 min.", "BoltzTraP2, band interpolation and Boltzmann transport (4 atoms, 16 bands, 4,389 irreducible k-points): 2.1 min on 32 vCPUs (Intel Xeon).", "Together these used 2.8 vCPU-hours."]}}